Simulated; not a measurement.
{"formula": "Y2Zn16In", "space_group": "R3m", "property": "Bader charges", "method": {"name": "r²SCAN, with Bader's analysis of the density", "program": "our DFT code", "known_error": "In our tests on over 100 crystals, our DFT code's and VASP's mean charges of an element differed by 0.01 e in the median, and by about 0.3 e at most, in perchlorates, where our DFT code's match a calculation with all the electrons."}, "notes": ["Sites are numbered by element in the order of the structure's list, and are given only where an element's atoms differ by 0.05 e or more.", "A Bader charge is not an oxidation state: in a salt it's usually smaller, and in an alloy it also counts how the atoms share the space.", "Our own script averages the atoms' charges, and gives any maximum of the density on a bond between two like atoms of a non-metal or metalloid to those atoms.", "Electrons between the atoms, as in an electride, count as an atom's unless the density has a maximum there."], "structure": {"cell": {"a": 8.963, "c": 13.022}, "sites": [["Y", "3a", 0, 0, 0], ["Y", "3a", 0, 0, 0.3241], ["Zn", "3a", 0, 0, 0.5543], ["Zn", "9b", 0.161, 0.839, 0.493], ["Zn", "9b", 0.1624, 0.8376, 0.1481], ["Zn", "9b", 0.1747, 0.8253, 0.8395], ["Zn", "18c", 0.0004, 0.3027, 0.6596], ["In", "3a", 0, 0, 0.7591]], "relaxed_in": "r²SCAN", "starting_structure": "a calculated one from the Alexandria database"}, "values": {"mean_charges_e": {"Y": 1.61, "Zn": -0.19, "In": -0.17}, "charges_of_unlike_sites_e": {"Zn1": -0.13, "Zn2": -0.14, "Zn3": -0.22, "Zn4": -0.23, "Zn5": -0.2}, "mean_basin_volumes_Å3": {"Y": 16.5, "Zn": 15.5, "In": 20.6}}, "ground_state": {"method": "r²SCAN", "program": "our DFT code", "energy_above_hull_meV_per_atom": 11, "magnetic_order": "none"}, "run_times": {"this_property": ["Our DFT code, r²SCAN single point with Bader charges (19 atoms, 400 k-points): 34 s on 16 vCPUs (AMD EPYC)."]}}